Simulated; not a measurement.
{"formula": "Rb2CaSn2S4", "space_group": "C2/m", "property": "spin–orbit splittings at the band edges", "method": {"name": "r²SCAN with spin–orbit coupling", "program": "dft", "known_error": "In our tests on 11 semiconductors with no atom heavier than tellurium, r²SCAN's split-off energies were typically 5% under the measured ones (in Carrier and Wei, arXiv:cond-mat/0403409), while its gaps are usually too narrow, and its spin splittings have had only one test against measurement (Sakano et al., arXiv:1205.3005)."}, "notes": ["The bands, and so the gap, were made self-consistent with spin–orbit coupling, with no atom moved.", "The crystal has an inversion, which with time reversal keeps every level twofold, so no band's spins are split.", "Coordinates of k are in the reciprocal axes of the conventional cell.", "The remaining notes are on the crystal's structure and ground state.", "The gap in r²SCAN+rVV10 is typically 20 to 30% too narrow, by our tests."], "values": {"r²SCAN_gap_without_the_coupling_eV": 1.15, "r²SCAN_gap_with_the_coupling_eV": 1.13, "valence_top_at": "near k = (0.01, 0.09, 0.02)", "conduction_bottom_at": "near k = (0.33, 0, −0.08)", "valence_spin_splitting_meV": 0, "valence_spin_splitting_coefficient_α_eV_Å": 0, "conduction_spin_splitting_meV": 0, "conduction_spin_splitting_coefficient_α_eV_Å": 0}, "structure": {"cell": {"a": 17.164, "b": 4.036, "c": 8.418, "beta": 118.05}, "sites": [["Rb", "4i", 0.1137, 0, 0.5399], ["Ca", "2a", 0, 0, 0], ["Sn", "4i", 0.3066, 0, 0.9453], ["S", "4i", 0.1814, 0, 0.2433], ["S", "4i", 0.4603, 0, 0.1979]], "relaxed_in": "r²SCAN+rVV10", "starting_structure": "a calculated one from the Alexandria database"}, "ground_state": {"method": "r²SCAN+rVV10", "program": "dft", "energy_above_hull_meV_per_atom": 33, "magnetic_order": "none"}, "notes_on_the_results": {"notes": ["Without the coupling, neither edge is a threefold level that lies clear of the other bands, so no split-off energy is given."]}, "run_times": {"this_property": ["r²SCAN single point, 2 runs (9 atoms): 4 s (40 k-points) and 8 s (160 k-points) on 4 vCPUs (AMD EPYC).", "r²SCAN single point with band energies, 4 runs (9 atoms, 40 k-points): from 4 s (bands at 11 k-points) to 11 s (bands at 26 k-points) on 4 vCPUs, summing to 32 s.", "r²SCAN+SOC single point with band energies (9 atoms, 40 k-points, with a search for the band edges over many further k-points): 10 s on 16 vCPUs (Intel Xeon).", "Together these used 5.6 vCPU-minutes."]}}